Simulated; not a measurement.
{"formula": "SrAu4Ga2Sn", "space_group": "R-3m", "property": "orbital make-up of the electronic states", "method": {"name": "r²SCAN, with Löwdin's projections of the states", "program": "our DFT code", "known_error": "In our tests on 61 crystals, our DFT code and VASP agreed within 0.05 eV on a centre and 1 point on a share nine times in ten, but another choice of orbitals often changes a share by 10 to 60% of itself, and typically moves a centre by 0.1 eV, or by 0.3 for an early metal's d and 0.7 for a metal's p."}, "notes": ["Our DFT code projects the states on free atoms' orbitals, made orthogonal by Löwdin's method, and our own script averages over energy, so counts and shares are approximate.", "A shell's centre is the mean energy of the middle 80% of its filled states, over all its element's atoms, and its marks are the means around their 10% and 90% points. Its count includes its share of the bonds, so a formally empty shell has one too.", "Energies are from the Fermi level, and states are counted down to −12 eV, or −17 for Ga 4s, Ga 4p, Sn 5s and Sn 5p. A shell may have gaps between its marks, so its centre is a mean and needn't be a level. Weight in a distant band can pull a mark far out, and the centre too.", "Densities of states are of both spins, and are converged to about 5%, except beside narrow peaks and in dips. Those at the Fermi level are averaged over about 0.1 eV, so beside a steep edge they take in its tail.", "The rest of the states lies in shells that aren't named, such as most elements' outer s, or in no orbital, as between the atoms. Most metals' empty p shells aren't projected on, so their neighbours' counts and shares take in part of that weight.", "The empty d shell of Sr is projected on for the shares, and not for the counts.", "The d shell of Sr is wide enough to take in part of the neighbours' states, so its weight at the Fermi level can be too high.", "These states are calculated without spin–orbit coupling, which would split Au 5d and Sn 5p."], "structure": {"cell": {"a": 4.364, "c": 31.548}, "sites": [["Sr", "3a", 0, 0, 0], ["Au", "6c", 0, 0, 0.1209], ["Au", "6c", 0, 0, 0.3998], ["Ga", "6c", 0, 0, 0.2527], ["Sn", "3b", 0, 0, 0.5]], "relaxed_in": "r²SCAN", "starting_structure": "a calculated one from the Alexandria database"}, "values": {"filled_shells": {"Au 5d": {"electrons_per_atom": 9.6, "centre_eV": -4.91, "lower_mark_eV": -6.2, "upper_mark_eV": -3.6}, "Ga 4s": {"electrons_per_atom": 1.5, "centre_eV": -6.42, "lower_mark_eV": -9.2, "upper_mark_eV": -1.3}, "Ga 4p": {"electrons_per_atom": 2.3, "centre_eV": -3.68, "lower_mark_eV": -7.1, "upper_mark_eV": -0.6}, "Sn 5s": {"electrons_per_atom": 1.7, "centre_eV": -6.98, "lower_mark_eV": -9.7, "upper_mark_eV": -1.6}, "Sn 5p": {"electrons_per_atom": 2.7, "centre_eV": -3.3, "lower_mark_eV": -7.1, "upper_mark_eV": -0.5}}, "states_at_the_fermi_level_per_eV_per_atom": 0.28, "mean_states_per_eV_per_atom_in_ranges_from_the_fermi_level": {"−1.5 to 0 eV": 0.37, "−0.3 to 0 eV": 0.26, "0 to 0.3 eV": 0.31, "0 to 1.5 eV": 0.38}, "shares_at_the_fermi_level_percent": {"Ga 4p": 35, "Sn 5p": 17, "Sr 4d": 12, "Au 5d": 12, "Ga 4s": 6, "Sn 5s": 2, "the rest": 15}, "states_at_the_fermi_level_per_eV_per_atom_of_its_element": {"Sr 4d": 0.27, "Au 5d": 0.066, "Ga 4s": 0.069, "Ga 4p": 0.4, "Sn 5s": 0.046, "Sn 5p": 0.39}}, "ground_state": {"method": "r²SCAN", "program": "our DFT code", "energy_above_hull_meV_per_atom": 92, "magnetic_order": "none"}, "notes_on_the_results": {"notes": ["Within 1.5 eV of the Fermi level the density of states, per eV and atom and averaged over about 0.1 eV, is highest (0.53) at −1.10 eV. It stays above half of that from −2.93 to −0.18 eV, which reaches beyond those 1.5 eV. Within 1.5 eV of the Fermi level it is lowest (0.25) at −0.10 eV."]}, "run_times": {"this_property": ["Our DFT code, r²SCAN single point with density of states, 2 runs (8 atoms, 10×10×10 k-mesh, 18×18×18 k-mesh for the density of states): 42 to 59 s each on 16 vCPUs (AMD EPYC).", "Of these, the runs added for the analysis of the shells (methods run: r²SCAN) used 11 vCPU-minutes.", "Of these, the runs added for the analysis of the Fermi level (methods run: r²SCAN) used 16 vCPU-minutes.", "A calculation may also rest on runs that weren't added for it."]}}